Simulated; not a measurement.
{"formula": "YTe2Se", "space_group": "Cmcm", "property": "Bader charges", "method": {"name": "r²SCAN+rVV10, with Bader's analysis of the density", "program": "our DFT code", "known_error": "In our tests on over 100 crystals, our DFT code's and VASP's mean charges of an element differed by 0.01 e in the median, and by about 0.3 e at most, in perchlorates, where our DFT code's match a calculation with all the electrons."}, "notes": ["A Bader charge is not an oxidation state: in a salt it's usually smaller, and in an alloy it also counts how the atoms share the space.", "Our own script averages the atoms' charges, and gives any maximum of the density on a bond between two like atoms of a non-metal or metalloid to those atoms.", "Electrons between the atoms, as in an electride, count as an atom's unless the density has a maximum there.", "The values leave out spin–orbit coupling."], "values": {"mean_charges_e": {"Y": 1.92, "Te": -0.29, "Se": -1.34}, "mean_basin_volumes_Å3": {"Y": 15.9, "Te": 31.7, "Se": 32.1}}, "structure": {"cell": {"a": 4.181, "b": 24.848, "c": 4.287}, "sites": [["Y", "4c", 0, 0.1787, 0.25], ["Te", "4c", 0, 0.5752, 0.25], ["Te", "4c", 0, 0.9248, 0.25], ["Se", "4c", 0, 0.2942, 0.25]], "relaxed_in": "r²SCAN+rVV10", "starting_structure": "a calculated one from the Alexandria database"}, "ground_state": {"method": "r²SCAN+rVV10", "program": "our DFT code", "energy_above_hull_meV_per_atom": 28, "magnetic_order": "none"}, "run_times": {"this_property": ["Our DFT code, r²SCAN+rVV10 single point with Bader charges (8 atoms, 480 k-points): 13 s on 16 vCPUs (AMD EPYC)."]}}